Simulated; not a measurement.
{"formula": "MgMo2O7", "space_group": "P2_1", "property": "Raman spectrum", "method": {"name": "harmonic modes at Γ, from force constants, Born charges and Raman tensors by perturbation theory in r²SCAN, with Placzek's formula for a powder's areas at 532 nm and 300 K, off resonance", "program": "The DFT code, with our own scripts for the modes, their symmetries and their areas", "known_error": "In our tests on 40 insulators, half of 110 measured Raman lines were met within 1.4%, and nine in ten within 7%; none of those crystals had an imaginary mode at Γ."}, "notes": ["Strongest means of largest area. Widths aren't calculated, and a narrow line may stand taller.", "A mode whose frequency is imaginary or zero has no Raman strength.", "Only a few kinds of bond are examined in naming a mode's motion, so it may also stretch others.", "A negative frequency is an imaginary one.", "Stability away from Γ wasn't calculated.", "The remaining notes are on the crystal's structure and ground state.", "In a wide-gap oxide of Ti, V, Nb, Ta, Mo or W, the gap in r²SCAN is typically 0 to 15% below the measured edge of absorption, by our tests."], "caution": "Some of these results are doubtful; see the notes after them.", "structure": {"cell": {"a": 6.824, "b": 6.564, "c": 7.281, "beta": 102.82}, "sites": [["Mg", "2a", 0.03, 0, 0.1012], ["Mo", "2a", 0.0915, 0.4927, 0.3444], ["Mo", "2a", 0.4431, 0.4013, 0.7664], ["O", "2a", 0.0199, 0.3087, 0.1625], ["O", "2a", 0.0788, 0.7163, 0.2144], ["O", "2a", 0.0777, 1.0094, 0.5148], ["O", "2a", 0.2562, 0.4794, 0.8806], ["O", "2a", 0.3286, 0.0278, 0.1458], ["O", "2a", 0.342, 0.454, 0.5043], ["O", "2a", 0.4769, 0.1467, 0.7914]], "relaxed_in": "r²SCAN", "starting_structure": "a calculated one from the Alexandria database"}, "values": {"lines_allowed_by_symmetry": 57, "strongest_line_cm-1": null, "strongest_line_percent_of_area": null, "strongest_line_efficiency_1e-9_per_cm_per_sr": null, "total_efficiency_1e-9_per_cm_per_sr": null, "lines": [{"frequency_cm-1": -28, "symmetry": "B", "area_percent_of_strongest": null, "kinetic_energy_and_motion": "O 46%, Mo 43%; turns Mo₂O₇ groups"}, {"frequency_cm-1": 46, "symmetry": "A", "area_percent_of_strongest": null, "kinetic_energy_and_motion": "O 76%; bends Mo₂O₇ groups"}, {"frequency_cm-1": 69, "symmetry": "A", "area_percent_of_strongest": null, "kinetic_energy_and_motion": "Mo 58%, O 39%"}, {"frequency_cm-1": 73, "symmetry": "B", "area_percent_of_strongest": null, "kinetic_energy_and_motion": "O 57%, Mo 42%; turns Mo₂O₇ groups"}, {"frequency_cm-1": 79, "symmetry": "A", "area_percent_of_strongest": null, "kinetic_energy_and_motion": "O 59%, Mo 38%"}, {"frequency_cm-1": 83, "symmetry": "A", "area_percent_of_strongest": null, "kinetic_energy_and_motion": "Mo 48%, O 45%"}, {"frequency_cm-1": 87, "symmetry": "B", "area_percent_of_strongest": null, "kinetic_energy_and_motion": "Mo 56%, O 43%; shifts Mo₂O₇ groups"}, {"frequency_cm-1": 101, "symmetry": "B", "area_percent_of_strongest": null, "kinetic_energy_and_motion": "O 62%, Mo 31%; bends Mo₂O₇ groups"}, {"frequency_cm-1": 110, "symmetry": "A", "area_percent_of_strongest": null, "kinetic_energy_and_motion": "Mo 51%, O 47%"}, {"frequency_cm-1": 110, "symmetry": "B", "area_percent_of_strongest": null, "kinetic_energy_and_motion": "O 86%"}, {"frequency_cm-1": 122, "symmetry": "A", "area_percent_of_strongest": null, "kinetic_energy_and_motion": "O 58%, Mo 25%, Mg 17%"}, {"frequency_cm-1": 122, "symmetry": "B", "area_percent_of_strongest": null, "kinetic_energy_and_motion": "O 74%, Mo 22%; bends Mo₂O₇ groups"}, {"frequency_cm-1": 141, "symmetry": "A", "area_percent_of_strongest": null, "kinetic_energy_and_motion": "O 74%, Mo 19%"}, {"frequency_cm-1": 150, "symmetry": "B", "area_percent_of_strongest": null, "kinetic_energy_and_motion": "O 75%; bends Mo₂O₇ groups"}, {"frequency_cm-1": 156, "symmetry": "A", "area_percent_of_strongest": null, "kinetic_energy_and_motion": "O 63%, Mg 28%"}, {"frequency_cm-1": 180, "symmetry": "A", "area_percent_of_strongest": null, "kinetic_energy_and_motion": "O 48%, Mg 26%, Mo 25%; bends Mo₂O₇ groups"}, {"frequency_cm-1": 181, "symmetry": "B", "area_percent_of_strongest": null, "kinetic_energy_and_motion": "Mg 60%, O 36%"}, {"frequency_cm-1": 195, "symmetry": "A", "area_percent_of_strongest": null, "kinetic_energy_and_motion": "O 75%, Mg 16%; bends Mo₂O₇ groups"}, {"frequency_cm-1": 198, "symmetry": "A", "area_percent_of_strongest": null, "kinetic_energy_and_motion": "O 79%; bends Mo₂O₇ groups"}, {"frequency_cm-1": 208, "symmetry": "B", "area_percent_of_strongest": null, "kinetic_energy_and_motion": "O 75%, Mo 21%; bends Mo₂O₇ groups"}, {"frequency_cm-1": 226, "symmetry": "B", "area_percent_of_strongest": null, "kinetic_energy_and_motion": "O 86%; bends Mo₂O₇ groups"}, {"frequency_cm-1": 238, "symmetry": "B", "area_percent_of_strongest": null, "kinetic_energy_and_motion": "O 78%; bends Mo₂O₇ groups"}, {"frequency_cm-1": 240, "symmetry": "A", "area_percent_of_strongest": null, "kinetic_energy_and_motion": "O 73%, Mo 17%; bends Mo₂O₇ groups"}, {"frequency_cm-1": 273, "symmetry": "A", "area_percent_of_strongest": null, "kinetic_energy_and_motion": "O 88%; bends Mo₂O₇ groups"}, {"frequency_cm-1": 290, "symmetry": "A", "area_percent_of_strongest": null, "kinetic_energy_and_motion": "O 49%, Mg 41%"}, {"frequency_cm-1": 291, "symmetry": "B", "area_percent_of_strongest": null, "kinetic_energy_and_motion": "O 90%; bends Mo₂O₇ groups"}, {"frequency_cm-1": 304, "symmetry": "A", "area_percent_of_strongest": null, "kinetic_energy_and_motion": "O 88%; bends Mo₂O₇ groups"}, {"frequency_cm-1": 308, "symmetry": "B", "area_percent_of_strongest": null, "kinetic_energy_and_motion": "O 77%, Mo 20%; bends Mo₂O₇ groups"}, {"frequency_cm-1": 310, "symmetry": "A", "area_percent_of_strongest": null, "kinetic_energy_and_motion": "O 57%, Mg 25%, Mo 17%; bends Mo₂O₇ groups"}, {"frequency_cm-1": 325, "symmetry": "A", "area_percent_of_strongest": null, "kinetic_energy_and_motion": "O 90%; bends Mo₂O₇ groups"}, {"frequency_cm-1": 334, "symmetry": "B", "area_percent_of_strongest": null, "kinetic_energy_and_motion": "O 77%; bends Mo₂O₇ groups"}, {"frequency_cm-1": 339, "symmetry": "B", "area_percent_of_strongest": null, "kinetic_energy_and_motion": "Mg 63%, O 29%; stretches Mg–O"}, {"frequency_cm-1": 343, "symmetry": "B", "area_percent_of_strongest": null, "kinetic_energy_and_motion": "O 89%; bends Mo₂O₇ groups"}, {"frequency_cm-1": 354, "symmetry": "B", "area_percent_of_strongest": null, "kinetic_energy_and_motion": "O 90%; bends Mo₂O₇ groups"}, {"frequency_cm-1": 357, "symmetry": "A", "area_percent_of_strongest": null, "kinetic_energy_and_motion": "O 85%; bends Mo₂O₇ groups"}, {"frequency_cm-1": 368, "symmetry": "A", "area_percent_of_strongest": null, "kinetic_energy_and_motion": "O 85%; bends Mo₂O₇ groups"}, {"frequency_cm-1": 369, "symmetry": "B", "area_percent_of_strongest": null, "kinetic_energy_and_motion": "O 88%; bends Mo₂O₇ groups"}, {"frequency_cm-1": 391, "symmetry": "B", "area_percent_of_strongest": null, "kinetic_energy_and_motion": "O 77%, Mo 15%; bends Mo₂O₇ groups"}, {"frequency_cm-1": 397, "symmetry": "A", "area_percent_of_strongest": null, "kinetic_energy_and_motion": "O 88%; bends Mo₂O₇ groups"}, {"frequency_cm-1": 421, "symmetry": "A", "area_percent_of_strongest": null, "kinetic_energy_and_motion": "Mg 65%, O 29%; stretches Mg–O"}, {"frequency_cm-1": 428, "symmetry": "B", "area_percent_of_strongest": null, "kinetic_energy_and_motion": "Mg 68%, O 26%; stretches Mg–O"}, {"frequency_cm-1": 492, "symmetry": "B", "area_percent_of_strongest": null, "kinetic_energy_and_motion": "O 67%, Mo 33%; stretches Mo–O symmetrically"}, {"frequency_cm-1": 501, "symmetry": "A", "area_percent_of_strongest": null, "kinetic_energy_and_motion": "O 66%, Mo 34%; stretches Mo–O symmetrically"}, {"frequency_cm-1": 753, "symmetry": "A", "area_percent_of_strongest": null, "kinetic_energy_and_motion": "O 84%, Mo 16%; stretches Mo–O antisymmetrically"}, {"frequency_cm-1": 776, "symmetry": "B", "area_percent_of_strongest": null, "kinetic_energy_and_motion": "O 85%; stretches Mo–O antisymmetrically"}, {"frequency_cm-1": 843, "symmetry": "A", "area_percent_of_strongest": null, "kinetic_energy_and_motion": "O 84%, Mo 16%; stretches Mo–O antisymmetrically"}, {"frequency_cm-1": 870, "symmetry": "B", "area_percent_of_strongest": null, "kinetic_energy_and_motion": "O 84%, Mo 16%; stretches Mo–O antisymmetrically"}, {"frequency_cm-1": 890, "symmetry": "A", "area_percent_of_strongest": null, "kinetic_energy_and_motion": "O 81%, Mo 19%; stretches Mo–O antisymmetrically"}, {"frequency_cm-1": 902, "symmetry": "B", "area_percent_of_strongest": null, "kinetic_energy_and_motion": "O 81%, Mo 19%; stretches Mo–O antisymmetrically"}, {"frequency_cm-1": 924, "symmetry": "A", "area_percent_of_strongest": null, "kinetic_energy_and_motion": "O 83%, Mo 17%; stretches Mo–O antisymmetrically"}, {"frequency_cm-1": 940, "symmetry": "B", "area_percent_of_strongest": null, "kinetic_energy_and_motion": "O 83%, Mo 16%; stretches Mo–O antisymmetrically"}, {"frequency_cm-1": 954, "symmetry": "A", "area_percent_of_strongest": null, "kinetic_energy_and_motion": "O 83%, Mo 17%; stretches Mo–O antisymmetrically"}, {"frequency_cm-1": 954, "symmetry": "B", "area_percent_of_strongest": null, "kinetic_energy_and_motion": "O 86%; stretches Mo–O antisymmetrically"}, {"frequency_cm-1": 987, "symmetry": "B", "area_percent_of_strongest": null, "kinetic_energy_and_motion": "O 94%; stretches Mo–O"}, {"frequency_cm-1": 988, "symmetry": "A", "area_percent_of_strongest": null, "kinetic_energy_and_motion": "O 95%; stretches Mo–O"}, {"frequency_cm-1": 1005, "symmetry": "A", "area_percent_of_strongest": null, "kinetic_energy_and_motion": "O 93%; stretches Mo–O"}, {"frequency_cm-1": 1010, "symmetry": "B", "area_percent_of_strongest": null, "kinetic_energy_and_motion": "O 90%; stretches Mo–O"}], "optical_modes_by_where_symmetry_allows_them": {"Raman and infrared": "29A + 28B"}, "mean_electronic_permittivity": 2.98}, "ground_state": {"method": "r²SCAN", "program": "dft", "energy_above_hull_meV_per_atom": 100, "magnetic_order": "none"}, "notes_on_the_results": {"notes": ["Its lines under 50 cm⁻¹ aren't counted among the strongest, in the shares or in the efficiencies. They lie close to the laser's own line, and their areas go nearly as the inverse square of an unsure frequency. As calculated, and in percent of the strongest line above 50 cm⁻¹, the area is 54 at 46 cm⁻¹.", "By the unsettled areas, the line of largest area above 50 cm⁻¹, at 1005 cm⁻¹ and of symmetry A, has an efficiency of 109 × 10⁻⁹ per cm and steradian, and 16% of the area of all the transverse lines above 50 cm⁻¹. Together, they have 671 × 10⁻⁹ per cm and steradian.", "No strongest line or area counts as a value, since the structure is unstable as calculated.", "In the vibration at 1005 cm⁻¹, with the largest move of an atom taken as 0.1 Å, the first-order changes of length include −0.03 to +0.11 Å for Mo–O (1.69 to 1.91 Å long, and changing most at 1.69) and −0.05 to 0.00 Å for Mg–O (1.99 to 2.26 Å long, and changing most at 1.99).", "For the three strongest lines above 50 cm⁻¹ by the unsettled areas, the sites with at least 15% of the kinetic energy are: O7 (57%) and O4 (18%) in the A line at 1005 cm⁻¹; O2 (45%) and O3 (24%) in the A line at 988 cm⁻¹; O2 (34%) and O3 (29%) in the B line at 369 cm⁻¹. An element's sites are numbered in the structure's order.", "An imaginary frequency means that in r²SCAN the crystal would distort along that vibration. Moving the atoms along the vibration at 28i cm⁻¹ would lower the space group to P1.", "Polar modes are given at their transverse frequencies, with only the Raman area that is scattered within about 15 cm⁻¹ of those. Their longitudinal and oblique waves scatter at other frequencies, up to 1020 cm⁻¹, and are left out of the lines, the total and the shares.", "The remaining notes are on the crystal's structure and ground state.", "The crystal's relaxation moved far from the starting structure.", "Another structure of this formula, a measured one (COD 2106441) in space group P2_1/c, lies 94 meV per atom below the crystal."]}, "run_times": {"this_property": ["r²SCAN DFPT Γ-point phonons, permittivity and Born charges with their ground state (20 atoms, 30 k-points, further k-points of its own for the field's response): 55 s on 16 vCPUs (AMD EPYC).", "r²SCAN DFPT Raman tensors and χ⁽²⁾ with their ground state (20 atoms, 3×3×3 k-mesh, further k-points of its own for the field's response): 48 s on 16 vCPUs (AMD EPYC).", "Together these used 27 vCPU-minutes."]}}